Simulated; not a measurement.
{"series": "on Ge(100)-(2×1), with one H on each dimer atom: AlL₃ binds at Ge–H and loses L as HL", "what_changes": "the ligand L", "about": "These values are gathered from the members' own records, and the series may have further members that aren't given here. A pair of members is compared in the methods that have both. The methods disagree on it if two put it in opposite orders, each by more than any stated margin, and it's otherwise too close to tell if one is within that margin. Signs are counted likewise. A percentage is null where the mean size is within the margin. Agreement between methods doesn't show that they're right.", "quantities": [{"quantity": "the barrier from the lowest earlier minimum on the surface to the saddle, in eV", "methods_and_checks": [{"for": ["Cl (monomer)"], "about": "Plane-wave PAW DFT on slabs in the DFT code, with no zero-point terms. A learned potential proposed the structures, r²SCAN+rVV10 converged them, and any other method is a single point on those. This sort of step hasn't been checked against measurements. Where 17 of our saddles' energies from the gas were set against experiments, mostly for small molecules on silicon and metals, r²SCAN+rVV10 was off by 0.38 eV on average (70% of their mean size), and too low in 16. On the same structures the error was 0.30 eV (55%) in rev-vdW-DF2, 0.28 eV (51%) in RPBE. RPBE has no dispersion term, so can put a state that dispersion binds, as it does a large adsorbed molecule, far too high. The methods' agreement is therefore also counted without it."}, {"for": ["Me (monomer)"], "about": "Plane-wave PAW DFT on slabs in the DFT code, with no zero-point terms. A learned potential proposed the structures, r²SCAN+rVV10 converged them, and any other method is a single point on those. This sort of step hasn't been checked against measurements. Where 17 of our saddles' energies from the gas were set against experiments, mostly for small molecules on silicon and metals, r²SCAN+rVV10 was off by 0.38 eV on average (70% of their mean size), and too low in 16. On the same structures the error was 0.30 eV (55%) in rev-vdW-DF2, 0.28 eV (51%) in RPBE. RPBE has no dispersion term, so can put a state that dispersion binds, as it does a large adsorbed molecule, far too high. The methods' agreement is therefore also counted without it. A value “on a cluster” is a hybrid's on the slab, corrected to the named method on a cluster that is cut from it, and so isn't independent of that hybrid's."}], "members": [{"member": "Cl (monomer)", "note": "Its own record lists a doubt.", "r²SCAN+rVV10": 1.37, "HSE06-D3(BJ)": 1.38, "rev-vdW-DF2": 1.24, "RPBE": 1.27, "ωB97M-V": 1.69}, {"member": "Me (monomer)", "r²SCAN+rVV10": 0.78, "CCSD(T) on a cluster": 1.08, "HSE06-D3(BJ)": 0.83, "rev-vdW-DF2": 0.74, "RPBE": 0.69, "ωB97M-V": 1.13}], "agreement": {"margin": 0.03, "all methods but RPBE and CCSD(T) on a cluster": {"on_each_member's_sign": {"agree": 2, "disagree": 0}, "on_each_pair's_order": {"agree": 1, "disagree": 0}}, "all methods": {"on_each_member's_sign": {"agree": 2, "disagree": 0}, "on_each_pair's_order": {"agree": 1, "disagree": 0}}, "HSE06-D3(BJ) against r²SCAN+rVV10": {"on_each_member's_sign": {"agree": 2, "disagree": 0}, "on_each_pair's_order": {"agree": 1, "disagree": 0}, "mean_difference": 0.03, "mean_absolute_difference_as_percent_of_the_mean_size": 2.8, "mean_absolute_difference_in_changes_between_members_as_percent_of_their_mean_size": 6.8}, "rev-vdW-DF2 against r²SCAN+rVV10": {"on_each_member's_sign": {"agree": 2, "disagree": 0}, "on_each_pair's_order": {"agree": 1, "disagree": 0}, "mean_difference": -0.085, "mean_absolute_difference_as_percent_of_the_mean_size": 7.9, "mean_absolute_difference_in_changes_between_members_as_percent_of_their_mean_size": 15.3}, "ωB97M-V against r²SCAN+rVV10": {"on_each_member's_sign": {"agree": 2, "disagree": 0}, "on_each_pair's_order": {"agree": 1, "disagree": 0}, "mean_difference": 0.335, "mean_absolute_difference_as_percent_of_the_mean_size": 31.2, "mean_absolute_difference_in_changes_between_members_as_percent_of_their_mean_size": 5.1}, "RPBE against r²SCAN+rVV10": {"on_each_member's_sign": {"agree": 2, "disagree": 0}, "on_each_pair's_order": {"agree": 1, "disagree": 0}, "mean_difference": -0.095, "mean_absolute_difference_as_percent_of_the_mean_size": 8.8, "mean_absolute_difference_in_changes_between_members_as_percent_of_their_mean_size": 1.7}}}, {"quantity": "the largest rise on the whole way from the reactants to the products, any desorption included, in eV", "methods_and_checks": [{"for": ["Cl (monomer)"], "about": "Plane-wave PAW DFT on slabs in the DFT code, with no zero-point terms. A learned potential proposed the structures, r²SCAN+rVV10 converged them, and any other method is a single point on those. This sort of step hasn't been checked against measurements. Where 17 of our saddles' energies from the gas were set against experiments, mostly for small molecules on silicon and metals, r²SCAN+rVV10 was off by 0.38 eV on average (70% of their mean size), and too low in 16. On the same structures the error was 0.30 eV (55%) in rev-vdW-DF2, 0.28 eV (51%) in RPBE. RPBE has no dispersion term, so can put a state that dispersion binds, as it does a large adsorbed molecule, far too high. The methods' agreement is therefore also counted without it."}, {"for": ["Me (monomer)"], "about": "Plane-wave PAW DFT on slabs in the DFT code, with no zero-point terms. A learned potential proposed the structures, r²SCAN+rVV10 converged them, and any other method is a single point on those. This sort of step hasn't been checked against measurements. Where 17 of our saddles' energies from the gas were set against experiments, mostly for small molecules on silicon and metals, r²SCAN+rVV10 was off by 0.38 eV on average (70% of their mean size), and too low in 16. On the same structures the error was 0.30 eV (55%) in rev-vdW-DF2, 0.28 eV (51%) in RPBE. RPBE has no dispersion term, so can put a state that dispersion binds, as it does a large adsorbed molecule, far too high. The methods' agreement is therefore also counted without it. A value “on a cluster” is a hybrid's on the slab, corrected to the named method on a cluster that is cut from it, and so isn't independent of that hybrid's."}], "members": [{"member": "Cl (monomer)", "note": "Its own record lists a doubt.", "r²SCAN+rVV10": 1.64, "HSE06-D3(BJ)": 1.57, "rev-vdW-DF2": 1.43, "RPBE": 1.31, "ωB97M-V": 1.69}, {"member": "Me (monomer)", "r²SCAN+rVV10": 0.78, "CCSD(T) on a cluster": 1.08, "HSE06-D3(BJ)": 0.83, "rev-vdW-DF2": 0.74, "RPBE": 0.99, "ωB97M-V": 1.13}], "agreement": {"margin": 0.03, "all methods but RPBE and CCSD(T) on a cluster": {"on_each_member's_sign": {"agree": 2, "disagree": 0}, "on_each_pair's_order": {"agree": 1, "disagree": 0}}, "all methods": {"on_each_member's_sign": {"agree": 2, "disagree": 0}, "on_each_pair's_order": {"agree": 1, "disagree": 0}}, "HSE06-D3(BJ) against r²SCAN+rVV10": {"on_each_member's_sign": {"agree": 2, "disagree": 0}, "on_each_pair's_order": {"agree": 1, "disagree": 0}, "mean_difference": -0.01, "mean_absolute_difference_as_percent_of_the_mean_size": 5.0, "mean_absolute_difference_in_changes_between_members_as_percent_of_their_mean_size": 14.0}, "rev-vdW-DF2 against r²SCAN+rVV10": {"on_each_member's_sign": {"agree": 2, "disagree": 0}, "on_each_pair's_order": {"agree": 1, "disagree": 0}, "mean_difference": -0.125, "mean_absolute_difference_as_percent_of_the_mean_size": 10.3, "mean_absolute_difference_in_changes_between_members_as_percent_of_their_mean_size": 19.8}, "ωB97M-V against r²SCAN+rVV10": {"on_each_member's_sign": {"agree": 2, "disagree": 0}, "on_each_pair's_order": {"agree": 1, "disagree": 0}, "mean_difference": 0.2, "mean_absolute_difference_as_percent_of_the_mean_size": 16.5, "mean_absolute_difference_in_changes_between_members_as_percent_of_their_mean_size": 34.9}, "RPBE against r²SCAN+rVV10": {"on_each_member's_sign": {"agree": 2, "disagree": 0}, "on_each_pair's_order": {"agree": 1, "disagree": 0}, "mean_difference": -0.06, "mean_absolute_difference_as_percent_of_the_mean_size": 22.3, "mean_absolute_difference_in_changes_between_members_as_percent_of_their_mean_size": 62.8}}}, {"quantity": "the saddle's energy from the gas, in eV", "methods_and_checks": [{"for": ["Cl (monomer)"], "about": "Plane-wave PAW DFT on slabs in the DFT code, with no zero-point terms. A learned potential proposed the structures, r²SCAN+rVV10 converged them, and any other method is a single point on those. This sort of step hasn't been checked against measurements. Where 17 of our saddles' energies from the gas were set against experiments, mostly for small molecules on silicon and metals, r²SCAN+rVV10 was off by 0.38 eV on average (70% of their mean size), and too low in 16. On the same structures the error was 0.30 eV (55%) in rev-vdW-DF2, 0.28 eV (51%) in RPBE. RPBE has no dispersion term, so can put a state that dispersion binds, as it does a large adsorbed molecule, far too high. The methods' agreement is therefore also counted without it."}, {"for": ["Me (monomer)"], "about": "Plane-wave PAW DFT on slabs in the DFT code, with no zero-point terms. A learned potential proposed the structures, r²SCAN+rVV10 converged them, and any other method is a single point on those. This sort of step hasn't been checked against measurements. Where 17 of our saddles' energies from the gas were set against experiments, mostly for small molecules on silicon and metals, r²SCAN+rVV10 was off by 0.38 eV on average (70% of their mean size), and too low in 16. On the same structures the error was 0.30 eV (55%) in rev-vdW-DF2, 0.28 eV (51%) in RPBE. RPBE has no dispersion term, so can put a state that dispersion binds, as it does a large adsorbed molecule, far too high. The methods' agreement is therefore also counted without it. A value “on a cluster” is a hybrid's on the slab, corrected to the named method on a cluster that is cut from it, and so isn't independent of that hybrid's."}], "members": [{"member": "Cl (monomer)", "note": "Its own record lists a doubt.", "r²SCAN+rVV10": 0.5, "HSE06-D3(BJ)": 0.33, "rev-vdW-DF2": 0.45, "RPBE": 1.31, "ωB97M-V": 0.78}, {"member": "Me (monomer)", "r²SCAN+rVV10": 0.2, "CCSD(T) on a cluster": 0.46, "HSE06-D3(BJ)": 0.12, "rev-vdW-DF2": 0.22, "RPBE": 0.99, "ωB97M-V": 0.5}], "agreement": {"margin": 0.03, "all methods but RPBE and CCSD(T) on a cluster": {"on_each_member's_sign": {"agree": 2, "disagree": 0}, "on_each_pair's_order": {"agree": 1, "disagree": 0}}, "all methods": {"on_each_member's_sign": {"agree": 2, "disagree": 0}, "on_each_pair's_order": {"agree": 1, "disagree": 0}}, "HSE06-D3(BJ) against r²SCAN+rVV10": {"on_each_member's_sign": {"agree": 2, "disagree": 0}, "on_each_pair's_order": {"agree": 1, "disagree": 0}, "mean_difference": -0.125, "mean_absolute_difference_as_percent_of_the_mean_size": 35.7, "mean_absolute_difference_in_changes_between_members_as_percent_of_their_mean_size": 30.0}, "rev-vdW-DF2 against r²SCAN+rVV10": {"on_each_member's_sign": {"agree": 2, "disagree": 0}, "on_each_pair's_order": {"agree": 1, "disagree": 0}, "mean_difference": -0.015, "mean_absolute_difference_as_percent_of_the_mean_size": 10.0, "mean_absolute_difference_in_changes_between_members_as_percent_of_their_mean_size": 23.3}, "ωB97M-V against r²SCAN+rVV10": {"on_each_member's_sign": {"agree": 2, "disagree": 0}, "on_each_pair's_order": {"agree": 1, "disagree": 0}, "mean_difference": 0.29, "mean_absolute_difference_as_percent_of_the_mean_size": 82.9, "mean_absolute_difference_in_changes_between_members_as_percent_of_their_mean_size": 6.7}, "RPBE against r²SCAN+rVV10": {"on_each_member's_sign": {"agree": 2, "disagree": 0}, "on_each_pair's_order": {"agree": 1, "disagree": 0}, "mean_difference": 0.8, "mean_absolute_difference_as_percent_of_the_mean_size": 228.6, "mean_absolute_difference_in_changes_between_members_as_percent_of_their_mean_size": 6.7}}}, {"quantity": "the adsorption energy, in eV", "methods_and_checks": [{"for": ["Cl (monomer)"], "about": "Plane-wave PAW DFT on slabs in the DFT code, with no zero-point terms. A learned potential proposed the structures, r²SCAN+rVV10 converged them, and any other method is a single point on those. This sort of step hasn't been checked against measurements. Where 17 of our saddles' energies from the gas were set against experiments, mostly for small molecules on silicon and metals, r²SCAN+rVV10 was off by 0.38 eV on average (70% of their mean size), and too low in 16. On the same structures the error was 0.30 eV (55%) in rev-vdW-DF2, 0.28 eV (51%) in RPBE. RPBE has no dispersion term, so can put a state that dispersion binds, as it does a large adsorbed molecule, far too high. The methods' agreement is therefore also counted without it."}, {"for": ["Me (monomer)"], "about": "Plane-wave PAW DFT on slabs in the DFT code, with no zero-point terms. A learned potential proposed the structures, r²SCAN+rVV10 converged them, and any other method is a single point on those. This sort of step hasn't been checked against measurements. Where 17 of our saddles' energies from the gas were set against experiments, mostly for small molecules on silicon and metals, r²SCAN+rVV10 was off by 0.38 eV on average (70% of their mean size), and too low in 16. On the same structures the error was 0.30 eV (55%) in rev-vdW-DF2, 0.28 eV (51%) in RPBE. RPBE has no dispersion term, so can put a state that dispersion binds, as it does a large adsorbed molecule, far too high. The methods' agreement is therefore also counted without it. A value “on a cluster” is a hybrid's on the slab, corrected to the named method on a cluster that is cut from it, and so isn't independent of that hybrid's."}], "members": [{"member": "Cl (monomer)", "note": "Its own record lists a doubt.", "r²SCAN+rVV10": -0.87, "HSE06-D3(BJ)": -1.05, "rev-vdW-DF2": -0.79, "RPBE": 0.05, "ωB97M-V": -0.91}, {"member": "Me (monomer)", "r²SCAN+rVV10": -0.58, "CCSD(T) on a cluster": -0.63, "HSE06-D3(BJ)": -0.71, "rev-vdW-DF2": -0.51, "RPBE": 0.29, "ωB97M-V": -0.63}], "agreement": {"margin": 0.03, "all methods but RPBE and CCSD(T) on a cluster": {"on_each_member's_sign": {"agree": 2, "disagree": 0}, "on_each_pair's_order": {"agree": 1, "disagree": 0}}, "all methods": {"on_each_member's_sign": {"agree": 0, "disagree": 2}, "on_each_pair's_order": {"agree": 1, "disagree": 0}}, "HSE06-D3(BJ) against r²SCAN+rVV10": {"on_each_member's_sign": {"agree": 2, "disagree": 0}, "on_each_pair's_order": {"agree": 1, "disagree": 0}, "mean_difference": -0.155, "mean_absolute_difference_as_percent_of_the_mean_size": 21.4, "mean_absolute_difference_in_changes_between_members_as_percent_of_their_mean_size": 17.2}, "rev-vdW-DF2 against r²SCAN+rVV10": {"on_each_member's_sign": {"agree": 2, "disagree": 0}, "on_each_pair's_order": {"agree": 1, "disagree": 0}, "mean_difference": 0.075, "mean_absolute_difference_as_percent_of_the_mean_size": 10.3, "mean_absolute_difference_in_changes_between_members_as_percent_of_their_mean_size": 3.4}, "ωB97M-V against r²SCAN+rVV10": {"on_each_member's_sign": {"agree": 2, "disagree": 0}, "on_each_pair's_order": {"agree": 1, "disagree": 0}, "mean_difference": -0.045, "mean_absolute_difference_as_percent_of_the_mean_size": 6.2, "mean_absolute_difference_in_changes_between_members_as_percent_of_their_mean_size": 3.4}, "RPBE against r²SCAN+rVV10": {"on_each_member's_sign": {"agree": 0, "disagree": 2}, "on_each_pair's_order": {"agree": 1, "disagree": 0}, "mean_difference": 0.895, "mean_absolute_difference_as_percent_of_the_mean_size": 123.4, "mean_absolute_difference_in_changes_between_members_as_percent_of_their_mean_size": 17.2}}}, {"quantity": "the reaction energy, in eV", "methods_and_checks": [{"for": ["Cl (monomer)"], "about": "Plane-wave PAW DFT on slabs in the DFT code, with no zero-point terms. A learned potential proposed the structures, r²SCAN+rVV10 converged them, and any other method is a single point on those. This sort of step hasn't been checked against measurements. Where 17 of our saddles' energies from the gas were set against experiments, mostly for small molecules on silicon and metals, r²SCAN+rVV10 was off by 0.38 eV on average (70% of their mean size), and too low in 16. On the same structures the error was 0.30 eV (55%) in rev-vdW-DF2, 0.28 eV (51%) in RPBE. RPBE has no dispersion term, so can put a state that dispersion binds, as it does a large adsorbed molecule, far too high. The methods' agreement is therefore also counted without it."}, {"for": ["Me (monomer)"], "about": "Plane-wave PAW DFT on slabs in the DFT code, with no zero-point terms. A learned potential proposed the structures, r²SCAN+rVV10 converged them, and any other method is a single point on those. This sort of step hasn't been checked against measurements. Where 17 of our saddles' energies from the gas were set against experiments, mostly for small molecules on silicon and metals, r²SCAN+rVV10 was off by 0.38 eV on average (70% of their mean size), and too low in 16. On the same structures the error was 0.30 eV (55%) in rev-vdW-DF2, 0.28 eV (51%) in RPBE. RPBE has no dispersion term, so can put a state that dispersion binds, as it does a large adsorbed molecule, far too high. The methods' agreement is therefore also counted without it. A value “on a cluster” is a hybrid's on the slab, corrected to the named method on a cluster that is cut from it, and so isn't independent of that hybrid's."}], "members": [{"member": "Cl (monomer)", "note": "Its own record lists a doubt.", "r²SCAN+rVV10": 0.77, "HSE06-D3(BJ)": 0.52, "rev-vdW-DF2": 0.65, "RPBE": 0.92, "ωB97M-V": 0.75}, {"member": "Me (monomer)", "r²SCAN+rVV10": -0.94, "CCSD(T) on a cluster": -0.97, "HSE06-D3(BJ)": -1.09, "rev-vdW-DF2": -0.97, "RPBE": -0.67, "ωB97M-V": -0.88}], "agreement": {"margin": 0.03, "all methods but RPBE and CCSD(T) on a cluster": {"on_each_member's_sign": {"agree": 2, "disagree": 0}, "on_each_pair's_order": {"agree": 1, "disagree": 0}}, "all methods": {"on_each_member's_sign": {"agree": 2, "disagree": 0}, "on_each_pair's_order": {"agree": 1, "disagree": 0}}, "HSE06-D3(BJ) against r²SCAN+rVV10": {"on_each_member's_sign": {"agree": 2, "disagree": 0}, "on_each_pair's_order": {"agree": 1, "disagree": 0}, "mean_difference": -0.2, "mean_absolute_difference_as_percent_of_the_mean_size": 23.4, "mean_absolute_difference_in_changes_between_members_as_percent_of_their_mean_size": 5.8}, "rev-vdW-DF2 against r²SCAN+rVV10": {"on_each_member's_sign": {"agree": 2, "disagree": 0}, "on_each_pair's_order": {"agree": 1, "disagree": 0}, "mean_difference": -0.075, "mean_absolute_difference_as_percent_of_the_mean_size": 8.8, "mean_absolute_difference_in_changes_between_members_as_percent_of_their_mean_size": 5.3}, "ωB97M-V against r²SCAN+rVV10": {"on_each_member's_sign": {"agree": 2, "disagree": 0}, "on_each_pair's_order": {"agree": 1, "disagree": 0}, "mean_difference": 0.02, "mean_absolute_difference_as_percent_of_the_mean_size": 4.7, "mean_absolute_difference_in_changes_between_members_as_percent_of_their_mean_size": 4.7}, "RPBE against r²SCAN+rVV10": {"on_each_member's_sign": {"agree": 2, "disagree": 0}, "on_each_pair's_order": {"agree": 1, "disagree": 0}, "mean_difference": 0.21, "mean_absolute_difference_as_percent_of_the_mean_size": 24.6, "mean_absolute_difference_in_changes_between_members_as_percent_of_their_mean_size": 7.0}}}]}